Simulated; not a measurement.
{"formula": "SnSe", "space_group": "Pnma", "property": "point defect", "of": {"defect": "Mg on Sn's site"}, "method": {"name": "r²SCAN+rVV10 supercell at one k-point, searched from several starting structures in PBEsol, corrected for its size, and set against HSE06's band edges", "program": "VASP 6.6.1, with our DFT code for the band edges and the permittivity, and pydefect 0.10.1 for the correction"}, "notes": ["Charges from +2 to −2 were calculated, in a supercell of 48 atoms whose images lie 10.0 Å apart. There, at one mean-value k-point, away from Γ, VASP relaxed 15 defect structures with PBEsol, and then, with r²SCAN+rVV10, the best at each charge that the defect held. A relaxation stops, often at its first step in the second functional, once it is predicted to gain under 4 meV more in the first or 8 meV in the second, and that gain is counted. One that runs out of steps may have up to 50 meV left. The size correction (after Kumagai and Oba) uses a static permittivity of 26 to 37 by axis.", "An electron that might trap itself beside it wasn't sought. Only the nearest neighbours are listed, so longer bonds may be left out."], "caution": "The crystal's structure or ground state is in some doubt; see the notes after the results.", "structure": {"cell": {"a": 11.528, "b": 4.121, "c": 4.577}, "sites": [["Sn", "4c", 0.1179, 0.25, 0.1162], ["Se", "4c", 0.3536, 0.25, 0.0145]], "relaxed_in": "r²SCAN+rVV10", "starting_structure": "a calculated one from the Open Quantum Materials Database"}, "values": {"host_band_gap_eV": 1.04, "stable_charges": [0], "transition_levels": [], "formation_energy_with_fermi_level_at_valence_band_top_eV": {"0": 0.92}, "formation_energy_with_fermi_level_in_mid_gap_eV": 0.92, "growth_for_these_energies": {"favours_the_defect": "most", "chemical_potentials_from_elements_at_0_K_eV": {"Mg": -1.99, "Sn": 0.0}, "in_equilibrium_with": ["solid MgSe from the Materials Project"]}}, "ground_state": {"method": "r²SCAN+rVV10", "program": "our DFT code", "energy_above_hull_meV_per_atom": 0, "magnetic_order": "none"}, "notes_on_the_results": {"notes": ["Aligned by the mean electrostatic potential, HSE06's valence-band top lies 0.12 eV below r²SCAN+rVV10's, and its conduction-band bottom 0.06 eV above r²SCAN+rVV10's, whose gap is 0.87 eV with the supercell's settings. These values leave out spin–orbit coupling, which narrows the ground state's gap by 0.03 eV. Unless it is said below, a deep level stays put while those edges move, so its depth changes by that edge's shift.", "The defect is neutral at every Fermi level, with no level in the gap.", "At a charge of 0, it has 3 Se at 2.54 to 2.58 Å, where Sn had 3 Se at 2.77 Å, and lies 0.5 Å off the site.", "The remaining notes are on the crystal's structure and ground state.", "The crystal's relaxation began in space group Pmc2_1 with 8 atoms in the primitive cell, and ended within 0.03 Å of the higher symmetry of space group Pnma.", "At its size, the gap in r²SCAN+rVV10 is typically 20 to 40% too narrow, by our tests, and can be under half the real one."], "on_the_method": {"known_error": "This sort of defect wasn't checked systematically, but donors' levels deeper than 0.1 eV were 0.4 eV from measured ones on average, and anion vacancies' 0.6 eV; formation energies were 0.5 eV off for Schottky and Frenkel pairs, nearly all in halides, and a like calculation of neutral oxygen vacancies was 0.8 eV off."}}, "run_times": {"this_property": ["Our DFT code, r²SCAN single point, 2 runs (8 atoms): 8 s (48 k-points) and 13 s (192 k-points) on 4 vCPUs (AMD EPYC).", "Our DFT code, r²SCAN single point with band energies, 3 runs (8 atoms, 48 k-points): from 11 s (bands at 27 k-points) to 17 s (bands at 50 k-points) on 4 vCPUs (AMD EPYC), summing to 45 s.", "Our DFT code, HSE06 single point with band energies (8 atoms, 72 k-points, bands at 5 k-points): 94 s on 16 vCPUs (AMD EPYC).", "Our DFT code, r²SCAN single point with band energies (8 atoms, 96 k-points, bands at 4 k-points): 16 s on 4 vCPUs (Intel Xeon).", "Our DFT code, r²SCAN DFPT Γ-point phonons, permittivity and Born charges with their ground state (8 atoms, 100 k-points, 440-point k-mesh for the density and further k-points of its own for the field's response): 2.2 min on 16 vCPUs (AMD EPYC).", "pydefect, finite-size charge corrections, 12 runs: 2 to 3 s each on 4 vCPUs (AMD EPYC), summing to 32 s.", "Its runs, timed or not, include those on the perfect crystal, and any on an element, but not those behind its hull of competing phases."]}}